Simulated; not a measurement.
{"formula": "Sr2OsH6", "space_group": "Fm-3m", "property": "electronic permittivity and Born charges", "method": {"name": "HSE06 perturbation theory, with the ions held, on the structure from r²SCAN", "program": "dft", "known_error": "In our tests of HSE06 on 19 crystals without moments, the electronic permittivity was typically 2% from the measured one, and at worst 35% too low."}, "notes": ["The indices and the reflectance, at normal incidence, hold well below the gap and above the vibrations, and the polarisability is by Clausius and Mossotti's relation.", "Tensors have x along a and y in the plane of a and b, and a Born tensor is that of the atom at its site's listed position, with a row for each direction of the field.", "The structure's stability wasn't tested in HSE06.", "The values leave out spin–orbit coupling.", "The remaining notes are on the crystal's structure and ground state.", "The gap in r²SCAN is typically 20 to 30% too narrow, by our tests.", "With spin–orbit coupling a gap in r²SCAN is usually too narrow, so it needn't be nearer the real one than the gap without."], "structure": {"cell": {"a": 7.617}, "sites": [["Sr", "8c", 0.25, 0.25, 0.25], ["Os", "4a", 0, 0, 0], ["H", "24e", 0.2263, 0, 0]], "relaxed_in": "r²SCAN", "starting_structure": "a calculated one from the Materials Project"}, "values": {"electronic_permittivity": 3.89, "refractive_index": 1.97, "principal_refractive_indices": [1.971, 1.971, 1.971], "birefringence": 0.0, "reflectance_below_the_gap": 0.107, "electronic_polarisability_Å3_per_formula_unit": 12.9, "electronic_permittivity_tensor": [[3.89, 0, 0], [0, 3.89, 0], [0, 0, 3.89]], "born_charges_e": [{"site": "Sr", "mean": 2.25}, {"site": "Os", "mean": -2.6}, {"site": "H", "mean": -0.32, "tensor": [[-0.91, 0, 0], [0, -0.02, 0], [0, 0, -0.02]]}]}, "ground_state": {"method": "r²SCAN", "program": "dft", "energy_above_hull_meV_per_atom": 0, "magnetic_order": "none"}, "run_times": {"this_property": ["HSE06 single point (9 atoms, 4×4×4 k-mesh): 5 s on 16 vCPUs (AMD EPYC).", "HSE06 DFPT permittivity and Born charges with their ground state (9 atoms, 4×4×4 k-mesh, further k-points of its own for the field's response): 33 s on 16 vCPUs (Intel Xeon).", "Together these used 10 vCPU-minutes."]}}